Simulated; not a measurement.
{"formula": "Cs2CdNp3S8", "space_group": "Cm", "property": "Mössbauer parameters", "of": {"nucleus": "237Np"}, "method": {"name": "r²SCAN+rVV10", "program": "dft", "known_error": "In our tests its isomer shifts missed 6 measured ones by 6 mm/s on average, of a range of 92."}, "notes": ["The parameters are for atoms at rest. They are calculated with harder PAW data than usual. Velocities are for the γ ray of 59.54 keV. The coupling is eQVzz, for the ground level's tabulated quadrupole moment Q of +3886 mb (Stone, IAEA, INDC(NDS)-0833, 2021). A site's number counts its element's sites in the structure's order.", "The isomer shift is against NpAl₂, from the density at the nucleus by a straight line that is fitted to the measured shifts of 6 sites. So few sites, of which only one is in a metal, make the known error itself unsure. The one of Np(VI) was missed by 16 mm/s when it was left out of the fit. We haven't compared this nucleus's calculated couplings with measured ones.", "Spin–orbit coupling is left out, which can move the gradients at and beside Np. In our tests it moved some heavy elements' by next to nothing, and Bi's in Bi₂Se₃ by over half.", "The gradients are those of the magnetic state, whose order, uneven filling of the orbitals or slight distortion can give a site a gradient or an asymmetry that the structure's symmetry forbids.", "The remaining notes are on the crystal's structure and ground state.", "A partly filled 5f shell has several states in r²SCAN, and a calculation can end in one that is up to 0.1 eV per atom above the lowest, with another gap and another ranking of the magnetic orders. An order of the 5f electrons can distort a crystal far more here than it really does: in our tests it strained a cubic one by 3.5%.", "The ground state's moments on neptunium are the spins alone, without the orbital moments that spin–orbit coupling brings. The real moments on neptunium, and their order, may be quite different, or they may vanish.", "r²SCAN puts the filled 5f levels of neptunium too high and the empty ones too low, so the real gap may be much wider than r²SCAN's.", "r²SCAN+rVV10 can choose the wrong magnetic order, or give one to a crystal that really has none."], "caution": "The crystal's structure or ground state is in some doubt; see the notes after the results.", "structure": {"cell": {"a": 13.719, "b": 7.996, "c": 10.107, "beta": 123.18}, "sites": [["Cs", "2a", 0, 0, 0], ["Cs", "2a", 0.3167, 0, 0.031], ["Cd", "2a", 0.5126, 0, 0.5295], ["Np", "2a", 0.0057, 0, 0.4886], ["Np", "4b", 0.2575, 0.2528, 0.4929], ["S", "2a", 0.2448, 0, 0.6608], ["S", "2a", 0.2795, 0, 0.3332], ["S", "2a", 0.7375, 0, 0.6598], ["S", "2a", 0.7682, 0, 0.3169], ["S", "4b", 0.0246, 0.238, 0.3186], ["S", "4b", 0.4933, 0.269, 0.6755]], "relaxed_in": "r²SCAN+rVV10", "starting_structure": "a calculated one from the Alexandria database"}, "values": {"sites": {"Np1": {"isomer_shift_mm_per_s": -4, "quadrupole_coupling_mm_per_s": null}, "Np2": {"isomer_shift_mm_per_s": -4, "quadrupole_coupling_mm_per_s": null}}, "mean_isomer_shift_mm_per_s": -4}, "ground_state": {"method": "r²SCAN+rVV10", "program": "dft", "energy_above_hull_meV_per_atom": 54, "magnetic_order": "antiferromagnetic", "kind_of_order_is_decided_in_this_method": false}, "notes_on_the_results": {"notes": ["At Np1 the calculation gives a quadrupole coupling eQVzz of −25.39 mm/s, from Vzz = −13.0 at 55° to its shortest bond (to S) and η = 0.73, with Vzz in 10²¹ V/m².", "At Np2 the calculation gives a quadrupole coupling eQVzz of +30.35 mm/s, from Vzz = +15.5 at 60° to its shortest bond (to S) and η = 0.51, with Vzz in 10²¹ V/m².", "No quadrupole coupling is given as a value, since the f shell may be partly filled, and this calculation can't be relied on for which of its orbitals are filled.", "No hyperfine field is given, since at Np it usually comes mostly from the 5f electrons' orbital moment, which needs spin–orbit coupling.", "The remaining notes are on the crystal's structure and ground state.", "The crystal's relaxation began in space group R3m with 14 atoms in the primitive cell, and didn't keep that symmetry.", "The magnetic order is undecided, since the states that were compared may fill their orbitals differently.", "An earlier run with moments ended about 15 meV per atom below the ground state that is given, in a state of the electrons that the final runs didn't find again. So the crystal's energy is probably too high by about that, and the differences between its magnetic orders are in doubt."]}, "run_times": {"this_property": ["r²SCAN+rVV10 single point with electric field gradients (28 atoms, 50 k-points, spin-polarised, 800 eV cutoff): 13 min on 32 vCPUs (Intel Xeon)."]}}